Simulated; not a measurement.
{"formula": "Al4GeO8", "space_group": "C2/m", "property": "dielectric response", "method": {"name": "r²SCAN perturbation theory, at 0 K", "program": "dft", "known_error": "In our tests against measurements, in r²SCAN, electronic permittivities of main-group and closed-shell compounds were typically 4% too high (65 crystals), and static ones under 20 were 4% off (85, mostly measured at room temperature)."}, "notes": ["The indices and the reflectance, at normal incidence, hold well below the gap and above the vibrations, and the polarisability is by Clausius and Mossotti's relation. A single permittivity is a mean over directions, and the single index and the reflectance follow from the mean electronic permittivity. The principal indices are listed lowest first, and the birefringence is their spread.", "Tensors have x along a and y in the plane of a and b, and a Born tensor is that of the atom at its site's listed position, with a row for each direction of the field. An element's sites are numbered in the structure's order.", "The listed frequencies are harmonic, at Γ and transverse, with each degenerate set given once. Stability away from Γ wasn't calculated.", "The remaining notes are on the crystal's structure and ground state.", "The gap in r²SCAN is typically 20 to 30% too narrow, by our tests."], "values": {"static_permittivity": 8.27, "electronic_permittivity": 3.03, "ionic_permittivity": 5.24, "refractive_index": 1.74, "principal_refractive_indices": [1.707, 1.745, 1.767], "birefringence": 0.06, "reflectance_below_the_gap": 0.073, "electronic_polarisability_Å3_per_formula_unit": 12.4, "static_permittivity_tensor": [[7.7, 0, -0.34], [0, 9.04, 0], [-0.34, 0, 8.08]], "electronic_permittivity_tensor": [[2.92, 0, -0.03], [0, 3.12, 0], [-0.03, 0, 3.04]], "born_charges_e": [{"site": "Al1", "mean": 3.04, "tensor": [[3.05, 0, 0.03], [0, 3.11, 0], [-0.01, 0, 2.96]]}, {"site": "Al2", "mean": 2.75, "tensor": [[2.86, 0, -0.3], [0, 2.7, 0], [-0.11, 0, 2.68]]}, {"site": "Ge", "mean": 3.8, "tensor": [[2.84, 0, 0.22], [0, 4.55, 0], [-0.08, 0, 4.01]]}, {"site": "O1", "mean": -1.87, "tensor": [[-2.28, 0, 0.26], [0, -2.0, 0], [0.16, 0, -1.34]]}, {"site": "O2", "mean": -1.91, "tensor": [[-1.5, 0, -0.42], [0, -1.99, 0], [-0.39, 0, -2.23]]}, {"site": "O3", "mean": -1.99, "tensor": [[-1.93, 0, -0.13], [0, -1.88, 0], [-0.12, 0, -2.15]]}, {"site": "O4", "mean": -1.91, "tensor": [[-1.62, 0, 0.45], [0, -2.21, 0], [0.51, 0, -1.92]]}], "infrared_active_frequencies_cm-1": [174, 205, 266, 285, 312, 370, 375, 441, 453, 477, 497, 575, 611, 661, 752, 774, 820, 820], "permittivity_that_each_adds": [0.24, 0.06, 0.01, 0.35, 0.28, 0.08, 0.43, 1.27, 0.18, 0.97, 0.07, 0.05, 0.21, 0.63, 0.16, 0.05, 0.17, 0.05], "other_optical_frequencies_cm-1": [184, 205, 262, 276, 321, 338, 409, 416, 423, 459, 544, 581, 604, 677, 743, 815, 818, 910], "highest_polar_longitudinal_frequency_cm-1": 947}, "structure": {"cell": {"a": 11.729, "b": 2.911, "c": 9.144, "beta": 124.61}, "sites": [["Al", "4i", 0.2395, 0, 0.6357], ["Al", "4i", 0.4622, 0, 0.2855], ["Ge", "2a", 0, 0, 0], ["O", "4i", 0.1073, 0, 0.6901], ["O", "4i", 0.165, 0, 0.2206], ["O", "4i", 0.3558, 0, 0.5402], ["O", "4i", 0.4385, 0, 0.0771]], "relaxed_in": "r²SCAN", "starting_structure": "a calculated one, made by putting other elements into a structure from the Materials Project or the Crystallography Open Database and relaxing it with the learned potential PET-OMat"}, "ground_state": {"method": "r²SCAN", "program": "dft", "energy_above_hull_meV_per_atom": 15, "magnetic_order": "none"}, "notes_on_the_results": {"notes": ["Of the 5.24 that the ions add to the mean permittivity, 1.27 comes from the vibration at 441 cm⁻¹ (kinetic energy 76% O and 15% Al), 0.97 from that at 477 cm⁻¹ (53% O and 42% Al) and 0.63 from that at 661 cm⁻¹ (73% O and 26% Al). The lowest vibration that adds 0.1 or more is at 174 cm⁻¹ (61% Ge, 21% O and 18% Al), and adds 0.24. The polar vibrations' mean frequency, weighted by what each adds and taken over inverse squares, is 387 cm⁻¹.", "The lowest optical vibration's kinetic energy is 61% Ge, 21% O and 18% Al, and the highest one's 76% O and 24% Al.", "The structure's symmetry forbids piezoelectricity."]}, "run_times": {"this_property": ["r²SCAN DFPT Γ-point phonons, permittivity and Born charges with their ground state (13 atoms, 80 k-points, 160-point k-mesh for the field's response in a reduced basis): 8.4 min on 16 vCPUs (AMD EPYC)."]}}